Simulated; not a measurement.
{"formula": "SrPa4O10", "space_group": "I4/mmm", "property": "band gap", "method": {"name": "HSE06, without phonons or spin–orbit coupling", "program": "dft", "known_error": "In our tests HSE06 and r²SCAN disagreed on which magnets are half-metals, as on Co₂MnSi and Co₂FeSi, and we have no test of one spin's gap against measurement."}, "notes": ["HSE06 exaggerates a metal's splitting of the spins, and can make a half-metal of one that really has no such gap, or no moments.", "The calculation keeps the crystal's symmetry, so it could miss a gap that needs orbitals or charges to order, or atoms to pair.", "The remaining notes are on the crystal's structure and ground state.", "Few compounds of Pa have been made, so a missing competing phase is likelier than usual.", "A partly filled 5f shell has several states in r²SCAN, and a calculation can end in one that is up to 0.1 eV per atom above the lowest, with another gap and another ranking of the magnetic orders.", "r²SCAN can give a metal moments that are too large, or that the real one lacks, and can choose the wrong order."], "caution": "The crystal's structure or ground state is in some doubt; see the notes after the results.", "structure": {"cell": {"a": 3.843, "c": 27.85}, "sites": [["Sr", "2a", 0, 0, 0], ["Pa", "4e", 0, 0, 0.2001], ["Pa", "4e", 0, 0, 0.4012], ["O", "4d", 0, 0.5, 0.25], ["O", "8g", 0, 0.5, 0.0593], ["O", "8g", 0, 0.5, 0.1535]], "relaxed_in": "r²SCAN", "starting_structure": "a calculated one from the Alexandria database"}, "values": {"band_gap_eV": 0.0, "gap_of_one_spin_eV": 4.04, "sizes_of_the_largest_moments_within_atomic_spheres_μB": {"Pa": 0.66}}, "ground_state": {"method": "r²SCAN", "program": "dft", "energy_above_hull_meV_per_atom": 29, "band_gap_eV": 0.0, "band_gap_with_spin_orbit_eV": 0.0, "magnetic_order": "ferromagnetic", "kind_of_order_is_decided_in_this_method": false}, "notes_on_the_results": {"notes": ["It is a half-metal in HSE06: the minority spin has a gap of 4.04 eV, with the Fermi level about 3.9 eV above the gap's lower edge.", "In r²SCAN it is a half-metal too.", "The remaining notes are on the crystal's structure and ground state.", "Another structure of this formula, one built by analogy with a form of MgPa₄O₁₀, in space group I4/m, lies 25 meV per atom below the crystal.", "The ground state's moments on protactinium are the spins alone, without the orbital moments that spin–orbit coupling brings. The real moments on protactinium, and their order, may be quite different, or they may vanish.", "The magnetic order is undecided, since the lowest states are too close to rank with confidence.", "The ground state's Fermi level lies about 0.5 eV above a gap of about 2.3 eV, with 2 electrons between them for every 15 atoms. r²SCAN puts the filled 5f levels of protactinium too high and the empty ones too low, which can close a gap, and then makes its magnetic order unreliable. Such salts are usually insulators, so the real crystal may well have a gap.", "Spin–orbit coupling takes the ground state's density of states at the Fermi level from 0.34 to 0.66 per eV per atom. So large a change may come from a sharp peak, and is then unreliable.", "Spin–orbit coupling takes the ground state's largest spin moment from 0.54 to 0.35 μB."]}, "run_times": {"this_property": ["HSE06 single point with band energies, 2 runs (15 atoms, 81 k-points, bands at 10 k-points, spin-polarised): 11 min each on 16 vCPUs (AMD EPYC).", "PBEsol+U single point, 3 runs (15 atoms, 25 k-points, spin-polarised): 11 to 63 s each on 4 vCPUs (AMD EPYC), summing to 97 s.", "PBEsol+U search for the lowest filling of the orbitals (15 atoms, 25 k-points, spin-polarised, light settings): 38 s on 4 vCPUs (AMD EPYC).", "Together these used 5.8 vCPU-hours."]}}